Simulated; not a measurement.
{"formula": "ErCo6Ge6", "space_group": "P6/mmm", "property": "relaxed structure and formation energy", "method": {"name": "r²SCAN", "program": "our DFT code", "known_error": "On magnetic metals in our tests, it missed measured formation enthalpies by 0.08 eV per atom and volumes by 2% on average. Its competing phases and elements may have used one too. Put on one zero, their energies agreed within 0.13 meV per atom in nine of ten, but about one magnetic run in fifty ended in another state."}, "notes": ["A learned potential took the relaxation's first steps, and DFT finished it. No distortion of lower symmetry was looked for, except any that an order of spins or orbitals brings, so the crystal may be unstable against one.", "The hull is built from a list of measured and predicted phases of these elements, in the same method. Most of those were relaxed by a learned potential and then loosely by DFT, which in a few left the potential's cell as it was.", "The states at the Fermi level are averaged over about 0.1 eV.", "A label such as Ge1 counts that element's sites, in the structure's order.", "The formation energy is relative to hcp Er (taken without spin, though weak 5d moments would lower that metal by about 20 meV per atom in r²SCAN with 4f frozen), ferromagnetic fcc Co (lower in r²SCAN than its usual form) and diamond Ge.", "Our list of phases has no other structure of this formula, so none was compared.", "Er is calculated as trivalent, with its 4f electrons held in the core, so their moment and levels are left out. Its PAW file is pslibrary's, regenerated with an added f projector that was set by agreement with VASP.", "Holding 4f in the core leaves false steps in formation energy from one lanthanide to the next. The energy above the hull mostly cancels these steps. r²SCAN puts the magnetic metals Cr, Fe and Co too low in energy beside many of their compounds, so one that has been made can seem unstable, most of all where that element is among its competing phases. In our tests, the formation energies of CoSb, Co₂P, Zr₂Co, HfCo₂, FeGe, FeSi and Cr₃Si lay about 0.1 to 0.2 eV per atom above measured ones, but those of Pt's alloys with Cr or Fe (CrPt₃, FePt, FePt₃ and Fe₃Pt) lay about as far below. A frozen 4f shell overstates the lanthanides' contraction.", "r²SCAN can give a metal moments that are too large, or that the real one lacks, and can choose the wrong order."], "structure": {"cell": {"a": 5.055, "c": 7.765}, "sites": [["Er", "1a", 0, 0, 0], ["Co", "6i", 0.5, 0, 0.2507], ["Ge", "2c", "1/3", "2/3", 0], ["Ge", "2d", "1/3", "2/3", 0.5], ["Ge", "2e", 0, 0, 0.3447]], "relaxed_in": "r²SCAN", "before_relaxation": {"source": "a calculated one from the Materials Project", "space_group": "P6/mmm", "cell": {"a": 5.069, "c": 7.851}, "sites": [["Er", "1a", 0, 0, 0], ["Co", "6i", 0.5, 0, 0.2501], ["Ge", "2c", "1/3", "2/3", 0], ["Ge", "2d", "1/3", "2/3", 0.5], ["Ge", "2e", 0, 0, 0.3444]]}}, "values": {"formation_energy_eV_per_atom": -0.209, "energy_above_hull_meV_per_atom": 67, "band_gap_eV": 0.0, "states_at_fermi_level_per_eV_per_atom": 0.23, "unenhanced_sommerfeld_coefficient_mJ_per_K2_per_mol_of_atoms": 0.55, "density_g_per_cm3": 9.24, "volume_Å3_per_atom": 13.22, "magnetic_order_without_4f_moments": "antiferromagnetic", "kind_of_order_is_decided_in_this_method": true, "net_moment_without_4f_moments_μB_per_formula_unit": 0.0, "dimensions_of_bonding": 3, "is_polar": false, "nearest_neighbours_Å": {"Ge–Ge": 2.41, "Co–Ge": 2.42, "Er–Ge": 2.68}, "neighbours": {"Er": "8 Ge (2 at 2.68 and 6 at 2.92 Å) and 12 Co at 3.19 Å", "Co": "6 Ge (2 at 2.42, 2 at 2.43 and 2 at 2.63 Å), 4 Co at 2.53 Å and 2 Er at 3.19 Å", "Ge1": "6 Co at 2.43 Å, 3 Er at 2.92 Å and 3 Ge at 2.92 Å", "Ge2": "6 Co at 2.42 Å", "Ge3": "1 Ge at 2.41 Å, 6 Co at 2.63 Å and 1 Er at 2.68 Å"}, "lowest_mixture_of_other_formulas": [{"formula": "CoGe", "space_group": "Pnma", "share_of_atoms": 0.615, "formation_energy_eV_per_atom": -0.104, "structure_is_by_analogy": true}, {"formula": "ErCo2Ge2", "space_group": "I4/mmm", "share_of_atoms": 0.385, "formation_energy_eV_per_atom": -0.552, "structure_is_from": "the Materials Project"}], "energy_above_that_mixture_meV_per_atom": 67}, "notes_on_the_results": {"notes": ["The relaxed crystal is itself among the listed phases, one from the Materials Project, and the Materials Project or the COD lists a sample in its space group."]}, "run_times": {"relaxation_and_ground_state": ["The learned potential PET-OMat, first guess at the structure, which DFT may not use (13 atoms): 14 s on 4 vCPUs (Intel Xeon).", "Our DFT code, r²SCAN single point, 8 runs (13 atoms): from 13 s (245 k-points, light settings) to 37 s (700 k-points) on 4 vCPUs (AMD EPYC), summing to 3.2 min.", "Our DFT code, r²SCAN single point, 12 runs (spin-polarised): from 12 s (13 atoms, 245 k-points, light settings) to 84 s (26 atoms, 144 k-points, light settings) on 16 vCPUs (AMD EPYC), summing to 7.7 min.", "Our DFT code, r²SCAN relaxation, 7 runs: from 12 s (13 atoms, 320 k-points, 6 steps) to 1.7 min (26 atoms, 120 k-points, spin-polarised, 6 steps) on 16 vCPUs (AMD EPYC), summing to 7.0 min.", "Our DFT code, r²SCAN single point, 5 runs (13 atoms, 245 k-points, spin-polarised, light settings): 22 s to 4.3 min each on 16 vCPUs (AMD EPYC), summing to 9.7 min.", "Our DFT code, r²SCAN relaxation (13 atoms, 320 k-points, spin-polarised, 6 steps): 7.8 min on 16 vCPUs (AMD EPYC).", "Our DFT code, r²SCAN single point with band energies (13 atoms, 600 k-points, bands at 244 k-points, spin-polarised): 84 s on 16 vCPUs (AMD EPYC).", "Together these used 9.2 vCPU-hours."]}}